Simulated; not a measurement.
{"fragment": "TiCpCl2", "formula": "TiC5H5Cl2", "abbreviations": {"Cp": "cyclopentadienyl, C5H5"}, "face": "Al₃Ti(110)", "about": "Part of a network of reactions for the thermal atomic layer deposition of Al3Ti on itself. The slab was cut from the crystal at rev-vdW-DF2's lattice (a = 3.833, c = 8.610 Å), and is 8.1 Å thick, with its lowest 57% of atoms held and Al outermost. In rev-vdW-DF2 it had the lowest surface energy of 23 endings of 9 low-index faces that aren't polar, each in its smallest cell, at chemical potentials midway between those of the film's equilibria with its two neighbouring solids. In rev-vdW-DF2's tests of this slab with Cl, CO and an adatom, a finer k-mesh than the energies' moved an energy of adsorption by up to 0.03 eV (1.9%), a wider cell (where the site was the same) by 0.007 eV (0.5%), and more held layers by 0.07 eV (4.5%), where the percentages are of those energies' mean size.", "method": "Plane-wave PAW DFT. rev-vdW-DF2 made the structures and vibrations, from starts that learned potentials proposed, and r²SCAN+rVV10, optB88-vdW and RPBE are single points on those structures. optB88-vdW is close kin to rev-vdW-DF2, so their agreement shows little, and RPBE has no dispersion, so it binds large fragments too weakly. A star marks what is adsorbed. Each fragment is alone in its cell on a clean face, where a film that grows is crowded and rough. Energies are electronic, with no zero-point energy unless they say so. The slab is Al66Ti18, with its lowest 48 atoms held, in a cell of 1.40 nm² by 25 Å, with a dipole correction. Its k-mesh is 2×2 shifted for structures and 3×3 shifted for energies, which are extrapolated from a Gaussian smearing of 0.2 eV. Each energy had a search for lower electronic states. rev-vdW-DF2's also tested for a magnet, and the other methods have spin only where it found one. Free molecules and solids were relaxed in rev-vdW-DF2 too, in cells and meshes of their own, and each method has one cutoff for them and the slab. Atoms count as bonded within 1.22 times the sum of their covalent radii plus 0.1 Å, and hollows of different stacking aren't told apart. Wavenumbers are with the slab held still, so by the reduced mass the stretch of a bond to one of its atoms is too low, by up to about half where that atom is much the lighter.", "search": "The learned potential PET-MAD relaxed 64 starts, which were made by docking it at random sites. It then tried 32 changes to the lowest. Another learned potential relaxed 96 more starts. DFT relaxed 5 of the proposed structures.", "known_errors": ["Against 9 binding energies of H, O and small molecules on Ru, Rh and Ir, derived from measurements, the mean absolute error was 0.33 eV (29% of the mean size) in rev-vdW-DF2, 0.49 (43%) in r²SCAN+rVV10, 0.33 (29%) in optB88-vdW and 0.29 (25%) in RPBE. In rev-vdW-DF2, all of them were too strong. RPBE's error is mostly that of NH₃ and two alkanes, which it binds too weakly or not at all. In rev-vdW-DF2, 7 differences between them of over 0.2 eV (0.61 on average) were 25% off, and 100% had the right sign. So rev-vdW-DF2 missed our pass mark (0.2 eV and 25%, with differences under 50% off and 85% right in sign). Trends between faces are barely tested. No measured case had a halogen, a precursor or a large ligand, or was on Mo or a compound.", "In all 26 whole reactions that were checked against tabulated enthalpies (of metal halides, carbonyls and RuO₄), all four methods put the way from the gaseous precursor to the film too far uphill, by a mean 1.6 to 1.9 eV a molecule (47% to 57% of the mean size). Their spread doesn't show this error, and how it's shared among the steps is unknown.", "A random 75 early fragments were searched again, about three times as hard and from another seed. In rev-vdW-DF2 that found a state over 0.1 eV lower (3% of a mean formation energy) in 6 of them, by at most 0.8 eV. The larger ones among them had had about 50 to 65 starts on PET-MAD, where later ones have 112."], "first_starts_that_became_something_else_on_PET-MAD": {"TiH(cyclo[CCHCHCHCH])Cl2*": 3, "Ti(CHCHCHCHCH)Cl* + Cl*": 2, "TiCpCl* + Cl*": 1}, "formation_energy_eV": {"reaction": "Ti(solid) + 5 CH4(g) + 2 HCl(g) → TiCpCl2* + 8.5 H2(g)", "rev-vdW-DF2": 0.77, "r²SCAN+rVV10": 1.05, "optB88-vdW": 0.58, "RPBE": 2.69, "range": "2.11 eV, 166% of their mean size (0.47 eV without RPBE)", "signs": "agree"}, "in_rev-vdW-DF2": {"bonded": "Ti to 4 Al and 1 Ti; Cl to 1 Al (×2)", "bonds_to_the_slab_Å": {"Ti1–Ti(s)": [3.0], "Ti1–Al(s)": [3.01, 3.02, 3.1, 3.11], "Cl12–Al(s)": [2.31], "Cl13–Al(s)": [2.31]}, "own_bonds_Å": {"Ti1–C2": 2.38, "Ti1–C4": 2.36, "C2–C4": 1.42, "Ti1–C6": 2.37, "C4–C6": 1.42, "Ti1–C8": 2.41, "C6–C8": 1.42, "Ti1–C10": 2.42, "C2–C10": 1.42, "C8–C10": 1.41, "Ti1–Cl12": 2.52, "Ti1–Cl13": 2.52}, "bader_charge_e": -0.74, "bader_charges_e": {"Ti1": 1.32, "C2": -0.18, "C4": -0.17, "C6": -0.17, "C8": -0.11, "C10": -0.11, "Cl12": -0.8, "Cl13": -0.8}, "work_function_eV": {"clean": 4.3, "with_it": 4.11}, "d_band_centre_of_the_bonded_atoms_when_clean_eV": 1.23, "moment_of_the_cell_μB": 0.78, "largest_move_of_a_slab_atom_Å": 0.12, "poses_and_their_eV_above_it_on_the_structures_mesh": [["Ti to 4 Al and 1 Ti; Cl to 1 Al (×2)", 0.0], ["Ti to 4 Al and 1 Ti; Cl to 1 Al (×2)", 0.18], ["Ti to 5 Al; Cl to 1 Al (×2)", 0.29], ["Ti to 5 Al; Cl to 1 Al (×2)", 0.36]], "structure_Å": "Ti1 0.00 0.00 1.76; C2 -1.64 1.18 3.02; H3 -1.93 2.20 2.81; C4 -2.25 0.01 2.47; H5 -3.07 -0.01 1.76; C6 -1.63 -1.13 3.06; H7 -1.89 -2.17 2.89; C8 -0.65 -0.65 3.99; H9 0.01 -1.27 4.59; C10 -0.67 0.76 3.96; H11 -0.02 1.41 4.53; Cl12 1.75 -1.71 2.38; Cl13 1.80 1.66 2.36; Ti(s) 0.15 -0.01 -1.24; Al(s) -1.20 -2.14 0.00; Al(s) 1.56 2.12 0.12; Al(s) 1.56 -2.14 0.12; Al(s) -1.19 2.13 0.00"}, "doubts": ["Some of these results are doubtful; see the notes after them."], "notes_on_the_results": {"doubts": ["It has a moment in r²SCAN+rVV10 that differs from rev-vdW-DF2's by over 2 μB, so that energy may include the slab's own magnetism."]}, "run_times": ["a search for a fragment's poses with the learned potential PET-MAD (97 atoms): 370 s on 16 vCPUs (AMD EPYC).", "relaxations with a learned potential, and not DFT (97 atoms): 15 s on one shared H100.", "rev-vdW-DF2 relaxation of a slab, 6 runs (84 to 97 atoms): 22 to 365 s each on 16 vCPUs (AMD EPYC).", "rev-vdW-DF2 single point on a slab, with a search for lower electronic states, 3 runs (84 to 97 atoms): 16 to 228 s each on 16 vCPUs (AMD EPYC).", "r²SCAN+rVV10 single point on a slab, with a search for lower electronic states, 2 runs (84 to 97 atoms): 87 to 1,932 s each on 16 vCPUs (AMD EPYC, Intel Xeon).", "optB88-vdW single point on a slab, with a search for lower electronic states, 2 runs (84 to 97 atoms): 23 to 219 s each on 16 vCPUs (AMD EPYC, Intel Xeon).", "RPBE single point on a slab, with a search for lower electronic states, 2 runs (84 to 97 atoms): 21 to 344 s each on 16 vCPUs (AMD EPYC, Intel Xeon).", "rev-vdW-DF2 force constants of an adsorbate by finite differences in the DFT code, 3 runs (97 atoms): 615 to 2,168 s each on 16 vCPUs (AMD EPYC, Intel Xeon)."]}